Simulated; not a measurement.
{"formula": "TiNbGa6", "space_group": "P4/mmm", "property": "electric field gradients and quadrupole couplings", "method": {"name": "r²SCAN", "program": "dft", "known_error": "In our tests on 74 crystals, 83 quadrupole couplings of various elements lay typically 10% from the measured ones, and within 25% four times in five, though small ones can be far off."}, "notes": ["The gradients are for atoms at rest. Vzz is the tensor's principal value of largest size. A coupling is the size of eQVzz/h, for the isotope's tabulated quadrupole moment Q (Stone, IAEA, INDC(NDS)-0833, 2021). A site's number counts its element's sites in the structure's order."], "caution": "Some of these results are doubtful; see the notes after them.", "values": {"sites": {"Ti": {"Vzz_1e21_V_per_m2": -1.56, "asymmetry": 0.0, "isotope": "49Ti", "quadrupole_coupling_size_MHz": 9.34, "highest_NQR_line_MHz": 2.0}, "Nb": {"Vzz_1e21_V_per_m2": -5.26, "asymmetry": 0.0, "isotope": "93Nb", "quadrupole_coupling_size_MHz": 40.7, "highest_NQR_line_MHz": 6.79}, "Ga1": {"Vzz_1e21_V_per_m2": 12.6, "asymmetry": 0.0, "Vzz_axis": "along c", "isotope": "69Ga", "quadrupole_coupling_size_MHz": 52.0, "highest_NQR_line_MHz": 26.0}, "Ga2": {"Vzz_1e21_V_per_m2": 11.0, "asymmetry": 0.0, "Vzz_axis": "along c", "isotope": "69Ga", "quadrupole_coupling_size_MHz": 45.5, "highest_NQR_line_MHz": 22.7}, "Ga3": {"Vzz_1e21_V_per_m2": -2.62, "asymmetry": 0.3, "Vzz_axis": "along c", "isotope": "69Ga", "quadrupole_coupling_size_MHz": 10.8, "highest_NQR_line_MHz": 5.49}}}, "structure": {"cell": {"a": 3.771, "c": 8.745}, "sites": [["Ti", "1a", 0, 0, 0], ["Nb", "1d", 0.5, 0.5, 0.5], ["Ga", "1b", 0, 0, 0.5], ["Ga", "1c", 0.5, 0.5, 0], ["Ga", "4i", 0, 0.5, 0.2474]], "relaxed_in": "r²SCAN", "starting_structure": "a guess, made by putting other elements into another crystal's structure, and relaxing or resizing it with learned potentials"}, "ground_state": {"method": "r²SCAN", "program": "dft", "energy_above_hull_meV_per_atom": 0, "magnetic_order": "none"}, "notes_on_the_results": {"notes": ["By Löwdin's projections, Ga1's p orbital along the axis of Vzz holds 0.49 electrons, and the two across it 0.73 each on average; Ga2's p orbital along the axis of Vzz holds 0.53 electrons, and the two across it 0.77 each on average; Ga3's p orbital along the axis of Vzz holds 0.79 electrons, and the two across it 0.70 each on average. These counts move charge from anions to cations, so they compare only between sites with like neighbours, and to about 0.03 electron. In our tests such counts followed large changes of a gradient, but not always those of about 10%.", "At Ti and Nb, a coarser mesh of k-points may change the gradient by up to a quarter, or by 0.04 × 10²¹ V/m² where it is small."]}, "run_times": {"this_property": ["r²SCAN single point with electric field gradients (8 atoms, 3,150 k-points): 18 s on 16 vCPUs (AMD EPYC).", "r²SCAN single point with electric field gradients (8 atoms, 1,440 k-points): 25 s on 4 vCPUs (AMD EPYC).", "r²SCAN single point (8 atoms, 648 k-points): 20 s on 4 vCPUs (AMD EPYC).", "Together these used 7.8 vCPU-minutes."]}}